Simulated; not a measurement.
{"formula": "Na2IrO3", "space_group": "C2/m", "property": "the optical frequencies, with the atoms that move in each", "method": {"name": "lattice dynamics at Γ, starting from the crystal as relaxed in optB88-vdW", "program": "VASP 6.6.1", "run_in": "optB88-vdW", "as_run": ["VASP calculated the vibrations at Γ from displacements in optB88-vdW, for the relaxed crystal, in its magnetic order."], "in_general": "The harmonic frequencies at the zone centre of the primitive cell are calculated in the ground state's own method and magnetic order, for a metal or an insulator. They leave out the longitudinal shift, anharmonicity and the rest of the zone, so they can't show that a crystal is stable. Against 15 or more crystals' measurements, r²SCAN's and HSE06's highest frequency was typically 2 or 3% off, more if soft. Our DFT code gives the force constants, or VASP the forces on displaced atoms, from which our own scripts take them. The scripts impose the crystal's symmetry and the acoustic sum rule, and find the modes.", "caveats": ["The ground state's runs didn't search the filling of the open d or f shell, so a state of lower energy, perhaps with a gap, may have been missed."]}, "notes": ["VASP calculated the vibrations at Γ from displacements in optB88-vdW, for the relaxed crystal, in its magnetic order."], "structure": {"cell": {"a": 5.508, "b": 9.505, "c": 5.572, "beta": 109.58}, "sites": [["Na", "2a", 0, 0, 0], ["Na", "2d", 0, 0.5, 0.5], ["Na", "4g", 0, 0.3406, 0], ["Ir", "4h", 0, 0.1669, 0.5], ["O", "4i", 0.2056, 0, 0.7095], ["O", "8j", 0.2462, 0.1839, 0.2933]], "relaxed_in": "optB88-vdW", "starting_structure": "a calculated one from the Materials Project"}, "values": {"lowest_optical_vibration_at_Γ_in_cm⁻¹": 124, "highest_vibration_at_Γ_without_the_longitudinal_shift_in_cm⁻¹": 525}, "notes_on_the_results": {"notes": ["Optical vibrations at Γ in cm⁻¹, each with the element that has the largest share of its kinetic energy: 124 (87% Na), 152 (84% Ir), 153 (77% Na), 153 (87% Na), 175 (87% Na), 186 (89% Ir), 190 (76% Ir), 197 (87% Na), 210 (87% Na), 222 (67% Na), 230 (67% Na), 245 (89% Na), 262 (87% Na), 263 (95% Na), 277 (89% Na), 357 (96% O), 358 (86% O), 365 (69% O), 377 (93% O), 380 (94% O), 389 (97% O), 400 (78% O), 414 (69% O), 415 (94% O), 419 (94% O), 438 (94% O), 458 (99% O), 459 (98% O), 463 (100% O), 468 (81% O), 493 (91% O), 494 (90% O), 525 (100% O).", "Each element's frequency in cm⁻¹, if one of its atoms moved in every primitive cell, all in step, with the other atoms held, as a root mean square over sites and directions: Na 233, Ir 199 and O 413. The root mean square of all the frequencies at Γ, with the three acoustic ones as zero, is 332 cm⁻¹."]}, "run_times": {"this_calculation": ["VASP, optB88-vdW forces in one displaced cell for Γ phonons, 22 runs (12 atoms, 9×9×9 k-mesh, spin-polarised): 8.2 to 60 min each on 16 vCPUs, summing to 11 h."]}}